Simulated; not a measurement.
{"formula": "Ba7Al4Sb9", "space_group": "Pmmn", "property": "surface energy and work function", "of": {"face": "(1 1 0)", "terminations": ["Ba, with Sb at 0.42 Å beneath it as cut", "Al, with Sb at 0.16 Å beneath it as cut"]}, "method": {"name": "r²SCAN+rVV10 on a slab", "program": "dft", "known_error": "In our r²SCAN tests, work functions were 0.2 eV too low on average and up to 0.7 (37 faces of 16 crystals), and five elements' mean surface energies within 21% of measurement; compounds' are untested."}, "notes": ["The surface stress is rough: in our test on one face of a metal, it went from 0.8 to 1.9 N/m with the mesh and the thickness.", "The cut breaks 10.5 Ba–Sb (3.43 to 3.79 Å), 2.6 Al–Sb (2.68 to 2.73 Å) and 2.6 Ba–Al (3.62 to 3.66 Å) bonds per nm², besides 1.3 Ba–Sb (4.28 Å) contacts, for the two new faces together.", "The slab's two sides differ, so its energy and stress are their means, and any pair of numbers is in the order of the terminations.", "The slab is bare and stoichiometric. A learned potential (PET-OMat) chose its cut and starting positions, from which r²SCAN+rVV10 relaxed it, with its middle held. A reconstruction may have been missed, and no other thickness was tried.", "The values leave out spin–orbit coupling."], "caution": "Some of these results are doubtful; see the notes after them.", "structure": {"origin_choice": 2, "cell": {"a": 10.854, "b": 18.137, "c": 7.178}, "sites": [["Ba", "2a", 0.25, 0.25, 0.0885], ["Ba", "4e", 0.25, 0.5366, 0.0441], ["Ba", "8g", 0.0233, 0.6257, 0.5475], ["Al", "4e", 0.25, 0.123, 0.7412], ["Al", "4f", 0.5728, 0.25, 0.9409], ["Sb", "2a", 0.25, 0.25, 0.5494], ["Sb", "2b", 0.25, 0.75, 0.3298], ["Sb", "2b", 0.25, 0.75, 0.7894], ["Sb", "4e", 0.25, 0.0085, 0.5193], ["Sb", "8g", 0.0411, 0.1187, 0.9531]], "relaxed_in": "r²SCAN+rVV10", "starting_structure": "a calculated one from the Materials Project", "slab": {"atoms": 80, "thickness_A": 18.6, "surface_cell": {"a": 7.18, "b": 21.14, "gamma": 90.0}}}, "values": {"mean_surface_energy_J_per_m2": 0.68, "work_function_eV": [2.76, 4.25], "mean_tensile_surface_stress_averaged_over_directions_N_per_m": 0.2, "outer_atoms_move_out_from_slab_middle_A": [{"Ba": -0.35}, {"Al": -0.72}]}, "ground_state": {"method": "r²SCAN+rVV10", "program": "dft", "energy_above_hull_meV_per_atom": 0, "magnetic_order": "none"}, "notes_on_the_results": {"notes": ["The final run leaves forces of up to 0.24 eV/Å, so the slab isn't fully relaxed.", "Another cut of this face gives 0.66 J/m², as the mean of its two sides.", "Another cut of this face gives 0.71 J/m²."]}, "run_times": {"this_property": ["The learned potential PET-OMat, first guess at the structure, which DFT may not use (40 atoms): 6 s on 4 vCPUs (AMD EPYC).", "The learned potential PET-OMat, screening and relaxations of candidate slabs, 4 runs: from 53 s (at most 112 atoms, 1 face) to 7.4 min (at most 112 atoms, 11 faces) on 16 vCPUs, summing to 11 min.", "r²SCAN+rVV10 relaxation in a fixed cell, 5 runs (cell with vacuum): from 1.9 min (40 atoms, 24 k-points, 5 steps) to 7.7 min (80 atoms, 12 k-points, 5 steps) on 16 vCPUs (Intel Xeon), summing to 28 min.", "r²SCAN+rVV10 single point, 8 runs: from 70 s (40 atoms, 150 k-points) to 7.8 min (80 atoms, 24 k-points, cell with vacuum) on 16 vCPUs (Intel Xeon), summing to 29 min.", "r²SCAN+rVV10 single point with band energies (80 atoms, 15 k-points, bands at 9 k-points, cell with vacuum): 4.3 min on 16 vCPUs (Intel Xeon).", "Together these used 19 vCPU-hours.", "These runs were for 5 cuts of its faces together."]}}